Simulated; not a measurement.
{"formula": "NaHSO4", "space_group": "P2_1/c", "property": "band gap", "method": {"name": "HSE06, without phonons or spin–orbit coupling, but for the values that name the coupling", "program": "dft"}, "notes": ["Coordinates of k are in the reciprocal axes of the conventional cell."], "structure": {"cell": {"a": 5.128, "b": 7.522, "c": 9.292, "beta": 113.06}, "sites": [["Na", "4e", 0.0132, 0.0059, 0.2968], ["H", "4e", 0.3885, 0.542, 0.6256], ["S", "4e", 0.4038, 0.2244, 0.0628], ["O", "4e", 0.2291, 0.1237, 0.5607], ["O", "4e", 0.2831, 0.067, 0.1323], ["O", "4e", 0.2983, 0.7447, 0.3349], ["O", "4e", 0.3641, 0.1698, 0.9038]], "relaxed_in": "r²SCAN", "starting_structure": "a calculated one from the Materials Project"}, "values": {"band_gap_eV": 7.65, "gap_type": "direct", "valence_top_at": "Γ", "conduction_bottom_at": "Γ", "least_direct_gap_eV": 7.65, "band_gap_with_spin_orbit_eV": 7.65}, "ground_state": {"method": "r²SCAN", "program": "dft", "energy_above_hull_meV_per_atom": 0, "band_gap_eV": 6.46, "magnetic_order": "none"}, "notes_on_the_results": {"notes": ["The valence bands are as high at the zone-boundary point k = (0.5, 0, 0), to within 0.01 eV.", "Spin–orbit coupling doesn't change the gap in r²SCAN on this structure, and so is taken not to change HSE06's."], "on_the_method": {"known_error": "In our tests on 19 crystals other than halides to which it gave over 6 eV, HSE06 missed the measured gap, mostly an edge of absorption, by 0.65 eV on average, and was usually too narrow."}}, "run_times": {"this_property": ["HSE06 single point with band energies (28 atoms, 16 k-points, bands at 5 k-points): 22 s on 16 vCPUs (AMD EPYC).", "r²SCAN+SOC single point with band energies (28 atoms, 36 k-points, with a search for the band edges over many further k-points): 21 s on 16 vCPUs (AMD EPYC).", "Together these used 11 vCPU-minutes.", "Of these, the runs added for a study of the band edges with spin–orbit coupling (methods run: r²SCAN+SOC) used 5.6 vCPU-minutes.", "A calculation may also rest on runs that weren't added for it."]}}